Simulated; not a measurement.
{"formula": "Sc2MgNbC", "space_group": "P4/mmm", "property": "relaxed structure and formation energy", "method": {"name": "r²SCAN", "program": "dft", "known_error": "On alloys and other crystals with few anions or none in our tests, it missed measured formation enthalpies by 0.05 eV per atom and volumes by 1.5% on average. Its competing phases and elements may have used any of our builds. Put on one zero, their energies agreed within 0.13 meV per atom in nine of ten, but about one magnetic run in fifty ended in another state."}, "notes": ["A learned potential took the relaxation's first steps, and DFT finished it. No distortion of lower symmetry was looked for, except any that an order of spins or orbitals brings, so the crystal may be unstable against one.", "The hull is built from a list of measured and predicted phases of these elements, in the same method. Most of those were relaxed by a learned potential and then loosely by DFT, which in a few left the potential's cell as it was.", "In our tests the cohesive energies of 22 transition metals missed by 0.4 eV per atom on average, and a compound carries its elements' errors in proportion.", "The states at the Fermi level are averaged over about 0.1 eV.", "Our list of phases has no other structure of this formula, so none was compared."], "structure": {"cell": {"a": 4.539, "c": 4.403}, "sites": [["Sc", "2e", 0, 0.5, 0.5], ["Mg", "1a", 0, 0, 0], ["Nb", "1c", 0.5, 0.5, 0], ["C", "1d", 0.5, 0.5, 0.5]], "relaxed_in": "r²SCAN", "before_relaxation": {"source": "a calculated one from the Alexandria database", "space_group": "P4/mmm", "cell": {"a": 4.545, "c": 4.42}, "sites": [["Sc", "2e", 0, 0.5, 0.5], ["Mg", "1a", 0, 0, 0], ["Nb", "1c", 0.5, 0.5, 0], ["C", "1d", 0.5, 0.5, 0.5]]}}, "values": {"formation_energy_eV_per_atom": -0.292, "energy_above_hull_meV_per_atom": 93, "cohesive_energy_eV_per_atom": 5.05, "band_gap_eV": 0.0, "states_at_fermi_level_per_eV_per_atom": 0.5, "unenhanced_sommerfeld_coefficient_mJ_per_K2_per_mol_of_atoms": 1.17, "density_g_per_cm3": 4.01, "volume_Å3_per_atom": 18.14, "magnetic_order": "none", "dimensions_of_bonding": 3, "is_polar": false, "nearest_neighbours_Å": {"Nb–C": 2.2, "Sc–C": 2.27, "Sc–Mg": 3.16}, "neighbours": {"Sc": "2 C at 2.27 Å (180° apart), 4 Mg at 3.16 Å, 4 Nb at 3.16 Å and 4 Sc at 3.21 Å", "Mg": "8 Sc at 3.16 Å and 4 Nb at 3.21 Å [cuboctahedron]", "Nb": "2 C at 2.20 Å (180° apart), 8 Sc at 3.16 Å and 4 Mg at 3.21 Å", "C": "2 Nb at 2.20 Å and 4 Sc at 2.27 Å [CNb₂Sc₄ octahedron]"}, "lowest_mixture_of_other_formulas": [{"formula": "Sc3MgC", "space_group": "Pm-3m", "share_of_atoms": 0.625, "formation_energy_eV_per_atom": -0.398, "structure_is_from": "OQMD"}, {"formula": "Nb2C", "space_group": "Pnma", "share_of_atoms": 0.225, "formation_energy_eV_per_atom": -0.591, "structure_is_from": "the Materials Project"}, {"formula": "ScMg3", "space_group": "P6_3/mmc", "share_of_atoms": 0.1, "formation_energy_eV_per_atom": -0.033, "structure_is_from": "the Materials Project"}, {"formula": "Nb", "share_of_atoms": 0.05}], "energy_above_that_mixture_meV_per_atom": 93}, "notes_on_the_results": {"notes": ["The formation energy is relative to hcp Sc (ferromagnetic in r²SCAN, unlike the real metal; the moments lower that metal by about 40 meV per Sc atom), hcp Mg, bcc Nb and graphite.", "No lower state came from starting with parallel or opposed spins."]}, "run_times": {"relaxation_and_ground_state": ["The learned potential PET-MAD, first guess at the structure, which DFT may not use (5 atoms): 12 s on 4 vCPUs (AMD EPYC).", "r²SCAN single point, 13 runs: from 7 s (5 atoms, 392 k-points, light settings) to 41 s (10 atoms, 180 k-points, spin-polarised, light settings) on 4 vCPUs (Intel Xeon), summing to 3.9 min.", "r²SCAN relaxation (5 atoms, 384 k-points, 6 steps): 14 s on 4 vCPUs (Intel Xeon).", "r²SCAN single point with band energies (5 atoms, 490 k-points, bands at 229 k-points): 11 s on 4 vCPUs (Intel Xeon).", "Together these used 18 vCPU-minutes."]}}